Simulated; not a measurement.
{"formula": "NaInTe2", "space_group": "I4/mcm", "property": "the gap and the moments in HISS, a hybrid with two range separations", "method": {"name": "a middle-range hybrid, starting from the crystal as relaxed in r²SCAN+rVV10", "program": "dft", "run_in": "HISS", "in_general": "HISS has exact exchange only at middle range (Lucero et al., 2012). Spin–orbit coupling and zero-point motion are left out. Allowing for those, in our tests it usually beat HSE06 in main-group semiconductors above 1.5 eV (tetrahedral ones mostly within 0.3), copper and silver halides, and wide-gap ionic crystals, though there it stays too narrow. Narrower gaps were too wide, and transition-metal oxides' by up to 3 eV. The DFT code gives the levels and the moments, and our own scripts find the band edges among them.", "caveats": ["Spin–orbit coupling, which is left out, may narrow this gap. In our tests on 257 tellurides, pooled over methods from PBE and r²SCAN to hybrids and G₀W₀, it took 0.2 eV off the gap in the median, and up to 0.6.", "The authors of HISS fitted its three parameters partly to the band gaps of a small set of solids, and this crystal may have been among them."]}, "notes": ["The DFT code calculated the crystal as relaxed in r²SCAN+rVV10, with no atom moved, in HISS, which has exact exchange only at middle range, on PBE: at most 36%, where two electrons are 0.8 Å apart, and none where they meet or are far apart."], "structure": {"cell": {"a": 8.279, "c": 7.198}, "sites": [["Na", "4a", 0, 0, 0.25], ["In", "4b", 0, 0.5, 0.25], ["Te", "8h", 0.1855, 0.6855, 0]], "relaxed_in": "r²SCAN+rVV10", "starting_structure": "a measured one from the Crystallography Open Database"}, "values": {"band_gap_by_HISS_in_eV": 1.6, "excess_of_the_least_direct_gap_over_the_band_gap_by_HISS_in_eV": 0.21}, "notes_on_the_results": {"notes": ["Band gap (HISS): 1.60 eV, indirect, from a point near k = (0.19, 0.19, 0) to the zone-boundary point k = (1, 0, 0). The least direct gap is 1.81 eV, at the zone-boundary point k = (1, 0, 0). Spin–orbit coupling, which is left out, may narrow this gap. In our tests on 257 tellurides, pooled over methods from PBE and r²SCAN to hybrids and G₀W₀, it took 0.2 eV off the gap in the median, and up to 0.6. r²SCAN+rVV10's own gap is 0.96 eV, and its least direct gap is 1.11 eV. Here k is in the reciprocal axes of the conventional cell."]}, "run_times": {"this_calculation": ["HISS single point with band energies (8 atoms, 4×4×4 k-mesh, bands at 4 k-points): 2.0 min on 16 vCPUs (AMD EPYC)."]}}